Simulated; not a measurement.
{"formula": "K3Pb2NpS6", "space_group": "C2/m", "property": "electric field gradients and quadrupole couplings", "method": {"name": "r²SCAN+rVV10", "program": "dft", "known_error": "In our tests on 74 crystals, none a known magnet or with a U, 83 quadrupole couplings lay typically 10% from the measured ones, but small ones can be far off, and in four salts with nearly degenerate d orbitals Fe's Mössbauer splittings were mostly 1.6 to 3 times too large."}, "notes": ["The gradients are for atoms at rest. Vzz is the tensor's principal value of largest size. A coupling is the size of eQVzz/h, for the isotope's tabulated quadrupole moment Q (Stone, IAEA, INDC(NDS)-0833, 2021). A site's number counts its element's sites in the structure's order.", "Spin–orbit coupling is left out, which can move the gradients at and beside Pb and Np. In our tests it moved some heavy elements' by next to nothing, and Bi's in Bi₂Se₃ by over half.", "We haven't compared a gradient at Pb with measurement, so the known error doesn't cover it.", "The gradients are those of the magnetic state, whose order, uneven filling of the orbitals or slight distortion can give a site a gradient or an asymmetry that the structure's symmetry forbids. Where it makes a site's atoms differ, the largest is given. An NQR line leaves out the hyperfine field of that order, which would split it.", "The remaining notes are on the crystal's structure and ground state.", "A partly filled 5f shell has several states in r²SCAN, and a calculation can end in one that is up to 0.1 eV per atom above the lowest, with another gap and another ranking of the magnetic orders.", "The ground state's moments on neptunium are the spins alone, without the orbital moments that spin–orbit coupling brings. The real moments on neptunium, and their order, may be quite different, or they may vanish.", "r²SCAN puts the filled 5f levels of neptunium too high and the empty ones too low, so the real gap may be much wider than r²SCAN's.", "With spin–orbit coupling a gap in r²SCAN+rVV10 is usually too narrow, so it needn't be nearer the real one than the gap without.", "r²SCAN+rVV10 can choose the wrong magnetic order, or give one to a crystal that really has none."], "caution": "Some of these results are doubtful; see the notes after them.", "values": {"sites": {"K1": {"Vzz_1e21_V_per_m2": -2.34, "asymmetry": 0.7, "Vzz_axis": "at 38° to its shortest bond (to S)", "isotope": "39K", "quadrupole_coupling_size_MHz": 3.42, "highest_NQR_line_MHz": 1.84}, "K2": {"Vzz_1e21_V_per_m2": -1.55, "asymmetry": 0.1, "Vzz_axis": "along c", "isotope": "39K", "quadrupole_coupling_size_MHz": 2.26, "highest_NQR_line_MHz": 1.13}, "Pb": {"Vzz_1e21_V_per_m2": -1.35, "asymmetry": 0.89}, "Np": {"Vzz_1e21_V_per_m2": null}, "S1": {"Vzz_1e21_V_per_m2": -1.72, "asymmetry": 0.21, "isotope": "33S", "quadrupole_coupling_size_MHz": 2.88, "highest_NQR_line_MHz": 1.45}, "S2": {"Vzz_1e21_V_per_m2": -2.41, "asymmetry": 0.28, "isotope": "33S", "quadrupole_coupling_size_MHz": 4.05, "highest_NQR_line_MHz": 2.05}}}, "structure": {"cell": {"a": 7.289, "b": 12.548, "c": 7.525, "beta": 108.58}, "sites": [["K", "2a", 0, 0, 0], ["K", "4g", 0, 0.3241, 0], ["Pb", "4h", 0, 0.1675, 0.5], ["Np", "2d", 0, 0.5, 0.5], ["S", "4i", 0.2716, 0, 0.7079], ["S", "8j", 0.2218, 0.3491, 0.7097]], "relaxed_in": "r²SCAN+rVV10", "starting_structure": "a calculated one from the Alexandria database"}, "ground_state": {"method": "r²SCAN+rVV10", "program": "dft", "energy_above_hull_meV_per_atom": 0, "magnetic_order": "antiferromagnetic"}, "notes_on_the_results": {"notes": ["In 10²¹ V/m², Vzz comes out as +7.0 (asymmetry 0.89) at Np. That isn't given as a value, since the f shell may be partly filled, and this calculation can't be relied on for which of its orbitals are filled.", "Where the asymmetry is near 1, Vzz's sign and axis say little."]}, "run_times": {"this_property": ["r²SCAN+rVV10 single point with electric field gradients (24 atoms, 72 k-points, spin-polarised): 1.9 min on 16 vCPUs (AMD EPYC)."]}}